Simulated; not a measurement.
{"formula": "La2NiRh3Si4", "space_group": "P-4m2", "property": "electric field gradients and quadrupole couplings", "method": {"name": "r²SCAN", "program": "our DFT code", "known_error": "In our tests on 74 crystals, none a known magnet or with a U, 83 quadrupole couplings lay typically 10% from the measured ones, but small ones can be far off, and in four salts with nearly degenerate d orbitals Fe's Mössbauer splittings were mostly 1.6 to 3 times too large."}, "notes": ["The gradients are for atoms at rest. Vzz is the tensor's principal value of largest size. A coupling is the size of eQVzz/h, for the isotope's tabulated quadrupole moment Q (Stone, IAEA, INDC(NDS)-0833, 2021). A site's number counts its element's sites in the structure's order.", "The gradient at Ni is less sure than the known error says. In our repeats of gradients over 0.3 × 10²¹ V/m² that passed our other checks, our DFT code's and VASP's sizes differed by over a quarter at 17 of 48 sites of Ni and 12 of 44 of Ir, against 4% of all others.", "The gradients are those of the magnetic state, whose order, uneven filling of the orbitals or slight distortion can give a site a gradient or an asymmetry that the structure's symmetry forbids. Where it makes a site's atoms differ, the largest is given. An NQR line leaves out the hyperfine field of that order, which would split it."], "caution": "Some of these results are doubtful; see the notes after them.", "values": {"sites": {"La": {"Vzz_1e21_V_per_m2": 6.36, "asymmetry": 0.22, "Vzz_axis": "along c", "isotope": "139La", "quadrupole_coupling_size_MHz": 31.7, "highest_NQR_line_MHz": 6.75}, "Ni": {"Vzz_1e21_V_per_m2": -2.33, "asymmetry": 0.0, "isotope": "61Ni", "quadrupole_coupling_size_MHz": 9.13, "highest_NQR_line_MHz": 4.56}, "Rh1": {"Vzz_1e21_V_per_m2": 0.55, "asymmetry": 0.0}, "Rh2": {"Vzz_1e21_V_per_m2": -1.12, "asymmetry": 0.96}, "Si1": {"Vzz_1e21_V_per_m2": -2.89, "asymmetry": 0.0}, "Si2": {"Vzz_1e21_V_per_m2": -2.96, "asymmetry": 0.0}, "Si3": {"Vzz_1e21_V_per_m2": 0.75, "asymmetry": 0.58}}}, "structure": {"cell": {"a": 4.194, "c": 9.855}, "sites": [["La", "2g", 0, 0.5, 0.2518], ["Ni", "1a", 0, 0, 0], ["Rh", "1b", 0.5, 0.5, 0], ["Rh", "2g", 0, 0.5, 0.6259], ["Si", "1c", 0.5, 0.5, 0.5], ["Si", "1d", 0, 0, 0.5], ["Si", "2g", 0, 0.5, 0.8772]], "relaxed_in": "r²SCAN", "starting_structure": "a calculated one from the Alexandria database"}, "ground_state": {"method": "r²SCAN", "program": "our DFT code", "energy_above_hull_meV_per_atom": 90, "magnetic_order": "antiferromagnetic", "kind_of_order_is_decided_in_this_method": false}, "notes_on_the_results": {"notes": ["At Ni, Rh1, Rh2, Si1, Si2 and Si3, a coarser mesh of k-points may change the gradient by up to a quarter, or by 0.04 × 10²¹ V/m² where it is small.", "Where the asymmetry is near 1, Vzz's sign and axis say little.", "The remaining notes are on the crystal's structure and ground state.", "The magnetic order is undecided, since the lowest states are too close to rank with confidence. Only some starts reach its moments, and DFT often gives such a metal moments that the real one lacks, so this one's may not be real."]}, "run_times": {"this_property": ["Our DFT code, r²SCAN single point with electric field gradients, 2 runs (20 atoms, spin-polarised): 56 s (288 k-points) and 2.0 min (576 k-points) on 16 vCPUs."]}}